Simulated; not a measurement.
{"formula": "BaMgF4", "space_group": "Cmcm", "property": "refractive index and optical absorption", "method": {"name": "r²SCAN by independent particles, moved to HSE06's gap, without excitons, local fields, phonons or spin–orbit coupling", "program": "dft", "known_error": "In our tests on 54 crystals with direct gaps over 1.2 eV, it missed the refractive index measured below the gap by 3% on average, while Abbe numbers were about a quarter too high, and absorption near the edge was often only half the measured."}, "notes": ["The onsets rest on HSE06's gap, which is too narrow in such halides, and leave out excitons, which lower a real edge and so take back part of that error. In our tests on five, that gap lay from 1.5 eV under the measured edge of absorption to 0.3 above it.", "The remaining notes are on the crystal's structure and ground state.", "A real form can lie above another if it is made at high pressure or temperature. DFT can also misrank two forms, as r²SCAN puts rutile above anatase, and hcp Co above bcc.", "The gap of a halide in r²SCAN is typically 25 to 35% too narrow, by our tests."], "caution": "The crystal's structure or ground state is in some doubt; see the notes after the results.", "structure": {"cell": {"a": 4.154, "b": 14.268, "c": 5.75}, "sites": [["Ba", "4c", 0, 0.3562, 0.25], ["Mg", "4c", 0, 0.0914, 0.25], ["F", "4a", 0, 0, 0], ["F", "4c", 0, 0.5845, 0.25], ["F", "8f", 0, 0.1869, 0.0114]], "relaxed_in": "r²SCAN", "starting_structure": "a calculated one from the Materials Project"}, "values": {"refractive_index_at_long_wavelengths": 1.49, "electronic_permittivity": 2.22, "refractive_index_at_589_nm": 1.5, "refractive_index_at_589_nm_by_polarisation": {"along a": 1.5, "along b": 1.49, "along c": 1.5}, "birefringence_at_long_wavelengths": 0.016, "birefringence_at_589_nm": 0.017, "abbe_number": 100, "onset_of_direct_absorption_at_1_per_μm_eV": 9.47, "onset_above_band_gap_eV": 0.06, "onset_of_direct_absorption_at_10_per_μm_eV": 10.14, "direct_absorption_at_589_nm_per_μm": 0, "efficiency_of_an_ideal_solar_cell_0.5_μm_thick_by_direct_absorption_percent": 0.0}, "measured": ["Measured on BaMgF4 (Cmc21): refractive index 1.467 (at 530 nm, middle principal value).", "Measured on BaMgF4 (Cmc21): refractive index 1.458 (at 1064 nm, along c).", "Measured on BaMgF4 (Cmc21): refractive index 1.4604 (at 1064 nm, along c).", "Measured on MgBaF4 (Cmc21): refractive index 1.4652 (single crystal, at 644.025 nm, middle principal value, 295 K).", "Measured on MgBaF4 (Cmc21): refractive index 1.4666 (single crystal, at 587.725 nm, middle principal value, 295 K).", "Measured on BaMgF4 (Cmc21): refractive index 1.458 (at 1060 nm, middle principal value).", "Measured on BaMgF4 (Cmc21): refractive index 1.4678 (at 532 nm, along c)."], "ground_state": {"method": "r²SCAN", "program": "dft", "energy_above_hull_meV_per_atom": 12, "magnetic_order": "none"}, "notes_on_the_results": {"notes": ["Every transition is moved up by 1.25 eV, which makes the least direct gap 9.41 eV, as in HSE06. That is also its band gap.", "The transition across r²SCAN's least direct gap, at Γ, is allowed: its Kane energy 2|p|²/m is 3.2 eV, as a mean over polarisations (7.6 along a, 0.00 along b and 2.2 along c). That is summed over the 2 transitions within about 0.03 eV of the lowest. Another strong transition lies only 0.11 eV higher, and isn't counted.", "Some polarisation reaches 1 per μm at 9.44 eV, and at 9.52 eV all of them do, a spread of 0.08 eV. By axis, it is first reached at 9.44 eV along a, 9.52 eV along b and 9.51 eV along c.", "Up to 16 eV, the mean ε₂, smoothed, has peaks of 3.0 at 11.7 eV, 3.2 at 12.4 eV and 1.4 at 15.2 eV.", "The remaining notes are on the crystal's structure and ground state.", "Another structure of this formula, a measured one (COD 2104451) in space group Cmc2_1, lies 8 meV per atom below the crystal."]}, "run_times": {"this_property": ["HSE06 single point with band energies (12 atoms, 36 k-points, bands at 1 k-point): 16 s on 16 vCPUs (AMD EPYC).", "r²SCAN single point with independent-particle optics, 2 runs (12 atoms, 135 k-points): 17 s (1 k-point for the optics, 40 empty bands) and 4.1 min (55 empty bands) on 4 vCPUs.", "Together these used 22 vCPU-minutes."]}}